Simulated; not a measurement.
{"formula": "C14H15NO6", "space_group": "P-1", "property": "Bader charges", "method": {"name": "r²SCAN+rVV10, with Bader's analysis of the density", "program": "our DFT code", "known_error": "In our tests on over 100 crystals, our DFT code's and VASP's mean charges of an element differed by 0.01 e in the median, and by about 0.3 e at most, in perchlorates, where our DFT code's match a calculation with all the electrons."}, "notes": ["Sites are numbered by element in the order of the structure's list, and are given only where an element's atoms differ by 0.05 e or more.", "A Bader charge is not an oxidation state: in a salt it's usually smaller, and in an alloy it also counts how the atoms share the space.", "Our own script averages the atoms' charges, and gives any maximum of the density on a bond between two like atoms of a non-metal or metalloid to those atoms.", "The remaining notes are on the crystal's structure and ground state.", "In a crystal of molecules, the gap in r²SCAN+rVV10 was typically 35 to 45% narrower than by G₀W₀ in our tests."], "values": {"mean_charges_e": {"C": 0.32, "H": 0.06, "O": -0.95, "N": 0.35}, "charges_of_unlike_sites_e": {"C1": 1.68, "C2": 0.03, "C3": 0.02, "C4": 0.0, "C5": -0.01, "C6": -0.02, "C7": 0.23, "C8": 0.01, "C9": -0.01, "C10": -0.02, "C11": 1.65, "C12": 0.43, "C13": -0.01, "C14": 0.43, "H1": 0.01, "H2": 0.14, "H3": 0.09, "H4": 0.04, "H5": 0.09, "H6": 0.05, "H7": 0.02, "H8": 0.06, "H9": 0.05, "H10": 0.13, "H11": 0.08, "H12": 0.06, "H13": 0.04, "H14": 0.04, "H15": 0.05, "O1": -1.22, "O2": -1.14, "O3": -1.14, "O4": -1.23, "O5": -0.48, "O6": -0.51}, "mean_basin_volumes_Å3": {"C": 9.2, "H": 6.5, "O": 15.8, "N": 6.8}}, "structure": {"cell": {"a": 7.588, "b": 8.179, "c": 12.318, "alpha": 78.74, "beta": 73.14, "gamma": 66.13}, "sites": [["C", "2i", 0.0518, 0.1839, 0.291], ["C", "2i", 0.0718, 0.7041, 0.9295], ["C", "2i", 0.0709, 0.8137, 0.1015], ["C", "2i", 0.1328, 0.1377, 0.8629], ["C", "2i", 0.1127, 0.6447, 0.7315], ["C", "2i", 0.1336, 0.2468, 0.0314], ["C", "2i", 0.1688, 0.7374, 0.999], ["C", "2i", 0.1755, 0.6064, 0.8281], ["C", "2i", 0.215, 0.5968, 0.3427], ["C", "2i", 0.2345, 0.1677, 0.9297], ["C", "2i", 0.2207, 0.5184, 0.6416], ["C", "2i", 0.2686, 0.4812, 0.4479], ["C", "2i", 0.2927, 0.9794, 0.4705], ["C", "2i", 0.3545, 0.0543, 0.3498], ["H", "2i", 0.0544, 0.6553, 0.3527], ["H", "2i", 0.1524, 0.84, 0.1504], ["H", "2i", 0.2102, 0.0761, 0.7837], ["H", "2i", 0.1752, 0.9304, 0.4789], ["H", "2i", 0.2141, 0.278, 0.0789], ["H", "2i", 0.2152, 0.3708, 0.4682], ["H", "2i", 0.2412, 0.08, 0.5309], ["H", "2i", 0.2804, 0.5153, 0.2706], ["H", "2i", 0.2699, 0.7059, 0.3245], ["H", "2i", 0.3084, 0.488, 0.8328], ["H", "2i", 0.3935, 0.1331, 0.902], ["H", "2i", 0.4008, 0.9548, 0.2896], ["H", "2i", 0.4202, 0.8663, 0.4918], ["H", "2i", 0.4283, 0.426, 0.4411], ["H", "2i", 0.4727, 0.1035, 0.3389], ["O", "2i", 0.0545, 0.0372, 0.2838], ["O", "2i", 0.1735, 0.5933, 0.5423], ["O", "2i", 0.1932, 0.2126, 0.3187], ["O", "2i", 0.34, 0.3674, 0.6554], ["O", "2i", 0.4553, 0.7001, 0.8581], ["O", "2i", 0.471, 0.6839, 0.0328], ["N", "2i", 0.3793, 0.7036, 0.9607]], "relaxed_in": "r²SCAN+rVV10", "starting_structure": "a measured one from the Crystallography Open Database"}, "ground_state": {"method": "r²SCAN+rVV10", "program": "our DFT code", "energy_above_hull_meV_per_atom": 307, "magnetic_order": "none"}, "notes_on_the_results": {"notes": ["The remaining notes are on the crystal's structure and ground state.", "Its volume ends 8% smaller than in the measured structure from which it began. The calculation leaves out thermal and zero-point expansion."]}, "run_times": {"this_property": ["Our DFT code, r²SCAN+rVV10 single point with Bader charges (72 atoms, 75 k-points): 59 s on 16 vCPUs (AMD EPYC)."]}}